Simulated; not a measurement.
{"formula": "Mo2FePt", "space_group": "P4/mmm", "property": "magnetic ground state among collinear orders", "method": {"name": "r²SCAN", "program": "dft", "known_error": "On metals of V to Ni other than oxides and halides in our tests, it told rightly whether a magnet has a net moment or is an antiferromagnet in 82 of 96, made strong magnets' net moments 14% too large on average, and gave moments to 13 of 22 that have no magnetic order. Its competing phases and elements may have used any of our builds. Put on one zero, their energies agreed within 0.13 meV per atom in nine of ten, but about one magnetic run in fifty ended in another state."}, "notes": ["The moments are spins alone, and a site's is that within a sphere whose radius is about 0.4 of its atom's shortest bond.", "The values with spin–orbit coupling rest on a further run, with no atom moved and the spins started along c. All the others leave it out.", "r²SCAN puts the magnetic metals Cr, Fe and Co too low in energy beside many of their compounds, so one that has been made can seem unstable, most of all where that element is among its competing phases.", "Plain r²SCAN's moments in the antiferromagnetic metals that we tested were about right where the measured ones are large, but 1 to 2 μB too high where those are about 2 μB or less. Plain r²SCAN also gives moments, small or large, to many metals that have no magnetic order."], "caution": "Some of these results are doubtful; see the notes after them.", "values": {"magnetic_order": "antiferromagnetic", "kind_of_order_is_decided_in_this_method": true, "net_moment_μB_per_formula_unit": 0.0, "site_moments_μB": {"Fe": [2.23, -2.23]}, "with_spin_orbit": {"sizes_of_spin_moments_μB": {"Fe": 2.23}}, "without_it_on_the_same_k_points": {"sizes_of_spin_moments_μB": {"Fe": 2.23}}, "list_of_orders": [{"order": "the ground state's order (spins opposed in all of the Fe–Fe pairs at 2.73 Å and all at 7.68 Å)", "energy_meV_per_magnetic_atom": -208}, {"order": "spins opposed in all of the Fe–Fe pairs at 2.73 Å and none at 7.68 Å", "energy_meV_per_magnetic_atom": -206}, {"order": "spins opposed in all of the Fe–Fe pairs at 2.73 Å and half at 7.68 Å", "energy_meV_per_magnetic_atom": -203}, {"order": "spins opposed in 3/4 of the Fe–Fe pairs at 2.73 Å and none at 7.68 Å", "energy_meV_per_magnetic_atom": -181}, {"order": "parallel spins", "energy_meV_per_magnetic_atom": 0}]}, "structure": {"cell": {"a": 2.716, "c": 7.735}, "sites": [["Mo", "2g", 0, 0, 0.2308], ["Fe", "1c", 0.5, 0.5, 0], ["Pt", "1d", 0.5, 0.5, 0.5]], "relaxed_in": "r²SCAN", "starting_structure": "a calculated one from the Alexandria database"}, "ground_state": {"method": "r²SCAN", "program": "dft", "energy_above_hull_meV_per_atom": 132}, "notes_on_the_results": {"notes": ["By their coarse meshes of k-points, the list's energies can be several meV off.", "Spins are opposed in all of the Fe–Fe pairs at 2.72 Å and in none at 3.84 Å. The spins form alternating (111) layers, 1.9 Å apart.", "This is the lowest state found from 15 collinear starts. The list's distances and energies, per Fe, are from rougher runs with fewer k-points, on the structure relaxed from parallel spins. With the two compared states relaxed and with the full k-points, this state lies 214 meV per Fe below parallel spins. The list leaves out further states, from −149 up."]}}